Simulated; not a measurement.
{"formula": "Sr3PtAg", "space_group": "P2_1/c", "property": "plasma frequency and Fermi velocity", "method": {"name": "r²SCAN", "program": "The DFT code and BoltzTraP2 26.3.1", "known_error": "In our tests on 28 metals, its plasma frequencies missed the measured ones by 13% in the median and were mostly too high, most of all in the magnets Fe and FeSn, at 1.7 and 2.6 times the measured."}, "notes": ["BoltzTraP2 interpolated the bands from 1775 irreducible k-points. The sums over the Fermi surface are at 300 K, without spin–orbit coupling. The plasma frequency is Drude's, unscreened. All electrons are taken to have one mean free path λ, which isn't calculated. Correlations that make electrons heavier are left out."], "structure": {"cell": {"a": 9.771, "b": 7.878, "c": 9.189, "beta": 107.39}, "sites": [["Sr", "4e", 0.0415, 0.009, 0.2144], ["Sr", "4e", 0.2741, 0.6523, 0.1107], ["Sr", "4e", 0.3428, 0.1834, 0.0141], ["Pt", "4e", 0.0534, 0.1713, 0.5182], ["Ag", "4e", 0.4131, 0.531, 0.8433]], "relaxed_in": "r²SCAN", "starting_structure": "a calculated one from the Alexandria database"}, "values": {"plasma_frequency_eV": 2.19, "rms_fermi_velocity_1e5_m_per_s": 3.53, "resistivity_times_mean_free_path_1e-16_ohm_m2": 37.9, "lowest_plasma_frequency_eV": 1.83, "highest_plasma_frequency_eV": 2.6, "resistivity_times_mean_free_path_along_best_axis_1e-16_ohm_m2": 27.6, "resistivity_times_mean_free_path_along_worst_axis_1e-16_ohm_m2": 53.7}, "ground_state": {"method": "r²SCAN", "program": "dft", "energy_above_hull_meV_per_atom": 34, "magnetic_order": "none"}, "notes_on_the_results": {"notes": ["The plasma frequency is 2.60 eV along b, 2.07 normal to the ab plane and 1.83 along a, with a root mean square of 2.19. On their own k-mesh, these sums have 0.50 states per eV and atom at the Fermi level.", "The resistivity times λ is 27.6 × 10⁻¹⁶ Ω m² along b, 41.2 at 7° from the normal to the ab plane and 53.7 at 7° from a, with a harmonic mean of 37.9."]}, "run_times": {"this_property": ["r²SCAN single point with band energies, 10 runs (20 atoms, 72 k-points): from 26 s (bands at 39 k-points) to 4.3 min (bands at 665 k-points) on 16 vCPUs (Intel Xeon), summing to 21 min.", "BoltzTraP2, band interpolation and Boltzmann transport, 5 runs (20 atoms): from 2 s (9 bands, 39 irreducible k-points) to 14 s (9 bands, 1,775 irreducible k-points) on 4 vCPUs (AMD EPYC), summing to 26 s.", "Together these used 5.6 vCPU-hours."]}}